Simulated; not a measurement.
{"material": "amorphous SiO₂/largely crystalline HfO₂ with an oxide layer of 75% Nb and 25% Y", "family": "dipole layers between amorphous silica and largely crystalline hafnia", "design": {"dopant": "Y", "codopant": "Nb", "share": 75}, "added_cations_1e14_per_cm2": {"Nb": 5.44, "Y": 1.81}, "method": "Learned potentials made this structure. NEP89 quenched the two films, and PET-MAD relaxed them, and then, with every mass set to 25 u, melted the middle of the stack at 5000 K, held it at 3200 K for 4.5 ps, cooled it to 1400 K in 9 ps and then to 100 K, and relaxed it. r²SCAN at 500 eV (PAW, Γ point, dipole correction) then relaxed it for up to 12 steps, towards 0.12 eV/Å. Atoms tagged 0 stayed where the potentials put them, and those tagged 2 moved as one body. The undoped stacks' and crystalline oxides' values were calculated beforehand in the DFT code, with the same PAW files. A threshold shift is the vacuum step of a blank, which is the same stack with a layer of HfO₂, less this stack's.", "check_against_measurements": "This method missed its check: for six elements, differences between mean shifts were 0.32 V off, where 0.25 was allowed and predicting no change gives 0.44. That supports a large change's direction, and not its size. The other quantities are unchecked. No measured shift was compared for Nb. Measured with Y alone, in other stacks: −0.14 V for 0.1 nm of its oxide, and −0.22 V for 0.7 nm (Zheng et al., IEEE Transactions on Electron Devices, 2022).", "limits": "There is no silicon channel, gate metal or fixed charge, and the layer was put at the interface by hand. The potentials have no explicit long-range electrostatics. PET-MAD's energies favour large dipoles more than r²SCAN's do, so it probably exaggerates differences between layers. The slab's free faces can set its gap. The melt's height is fixed by an assumed volume for each oxide, which the added thickness mostly repeats.", "note": "This is one small glass. Its step scatters from glass to glass by 0.6 to 1.2 V, depending on the layer, so only the mean of many is a prediction. A state's shares are as the DFT code divides it among the atoms, and another division would give other shares.", "zero_of_the_shifts": "The blank only adds HfO₂ to HfO₂, which should shift nothing, yet its vacuum step lies 0.26 ± 0.05 V from that of the stack with no layer, for an unknown cause. So the zero of these shifts is unsure by about that much, and those from the blank were mostly more negative than the measured ones. This layer's mean shift is negative from the blank and positive from the stack with no layer, so the calculation doesn't show which way it moves a threshold.", "threshold_shift_of_all_cells_V": {"mean": -0.268, "standard_error": 0.062, "cells": 126, "mean_from_the_stack_with_no_layer": 0.007}, "r2SCAN": {"vacuum_step_hafnia_less_silica_eV": -1.559, "slab_gap_eV": 3.452, "highest_filled_state_shares": {"O": 0.95, "Si": 0.0, "Hf": 0.04, "Y": 0.01, "Nb": 0.0}, "lowest_empty_state_shares": {"O": 0.32, "Si": 0.01, "Hf": 0.04, "Y": 0.0, "Nb": 0.64}, "threshold_shift_V": -0.444, "largest_force_left_eV_per_angstrom": 0.115, "dopants": {"Nb": {"effective_coordination_number": 4.96, "oxygen_bond_angstrom": 1.933, "share_of_its_oxygens_on_Si": 0.38, "share_of_its_oxygens_on_Hf": 0.52}, "Y": {"effective_coordination_number": 5.18, "oxygen_bond_angstrom": 2.262, "share_of_its_oxygens_on_Si": 0.1, "share_of_its_oxygens_on_Hf": 0.8}}, "Si_O_Si_bridges": 41, "oxygens_on_one_Si": 14, "O_O_bonds": 0}, "structure_from_the_learned_potentials": {"cell_angstrom": [10.5, 10.5, 30.0], "elements": "O O Si O Si Si Si O O O O Si O O O O O O O Si O Si O Si O Si Si O O Si O Si O O O O O Si O O Si O Si Si O O Si O O O O Si Si O O O Si O Si O O O O O O O O Si O Si Si O Hf O O Hf O Hf O O Hf O Hf O O O O O Hf Hf O O Hf O O O O Hf O O Hf O O O O O O O Hf Hf O O O O Hf O Hf O Hf Hf O O Hf Hf Hf O O Hf O O Hf O Hf O O O O Hf O Hf O O O O O Y Nb O O O O Nb Nb O O O Nb O O O O O O Nb O Nb Y O O O", "tags": "01110001101101101001010101101101101111000100010111111011000110001001110122111111122221211221121121211211112212212122222112221121222221112211212111111111111111111111111111", "positions_angstrom": [[1.367, 3.552, 9.079], [1.274, 5.103, 11.385], [7.05, 4.614, 9.541], [3.119, 2.527, 14.028], [2.68, 0.043, 7.284], [1.785, 3.06, 7.582], [7.221, 2.867, 5.968], [5.299, 8.635, 13.113], [8.867, 8.833, 10.895], [1.906, 1.447, 7.516], [6.454, 8.007, 10.912], [5.037, 7.923, 11.717], [5.672, 4.278, 8.671], [7.91, 8.302, 14.826], [9.96, 6.154, 13.04], [3.459, 10.0, 8.63], [9.99, 0.63, 16.709], [0.466, 3.497, 6.657], [2.461, 7.602, 8.609], [3.635, 2.573, 12.465], [6.526, 1.433, 5.566], [9.88, 0.55, 12.884], [8.234, 2.994, 7.32], [7.367, 9.31, 10.592], [9.153, 5.465, 6.59], [9.599, 4.735, 13.728], [6.04, 0.979, 12.552], [6.089, 9.77, 6.8], [6.789, 10.497, 11.501], [2.904, 9.807, 16.641], [8.081, 5.749, 8.908], [10.474, 8.956, 10.874], [2.394, 2.738, 11.422], [5.876, 3.805, 6.18], [2.986, 6.117, 16.075], [0.733, 7.596, 11.259], [6.257, 5.181, 10.84], [2.107, 4.048, 10.472], [10.291, 7.312, 7.903], [7.688, 7.738, 7.378], [4.943, 3.433, 7.491], [7.024, 7.982, 19.417], [8.811, 6.591, 7.711], [9.366, 3.856, 6.437], [3.839, 0.305, 6.136], [3.873, 8.549, 10.765], [5.399, 0.698, 6.532], [3.564, 4.75, 10.207], [7.91, 3.353, 10.155], [8.849, 3.959, 12.553], [1.809, 6.817, 13.585], [0.868, 6.394, 12.295], [8.193, 2.806, 11.672], [5.242, 8.067, 8.59], [4.541, 3.905, 12.446], [6.245, 0.163, 18.993], [3.756, 8.474, 9.162], [8.5, 3.417, 5.048], [6.584, 8.789, 7.968], [4.494, 1.266, 12.107], [0.3, 10.034, 12.023], [1.533, 9.385, 6.987], [3.312, 3.668, 7.281], [7.314, 9.8, 9.016], [6.024, 0.442, 14.057], [0.505, 9.265, 9.38], [5.182, 1.82, 7.723], [5.863, 0.433, 17.376], [6.823, 2.381, 12.402], [4.728, 5.05, 11.332], [1.046, 8.33, 8.166], [2.016, 8.704, 17.517], [8.386, 9.696, 23.418], [4.888, 0.631, 24.945], [7.068, 5.248, 19.127], [1.379, 8.782, 19.461], [1.41, 7.236, 20.988], [2.908, 3.525, 20.584], [8.556, 9.839, 21.139], [5.344, 7.924, 15.711], [10.199, 0.934, 20.955], [10.134, 5.563, 23.136], [1.382, 4.444, 23.422], [3.136, 0.308, 23.133], [3.134, 5.555, 23.127], [10.068, 4.94, 19.051], [10.136, 0.313, 23.125], [2.811, 5.476, 19.565], [1.027, 1.518, 17.949], [6.636, 7.031, 24.518], [1.384, 0.63, 24.946], [4.573, 4.748, 21.326], [5.185, 8.788, 19.494], [1.381, 3.072, 24.896], [5.717, 2.002, 17.071], [1.241, 9.889, 21.342], [4.881, 3.073, 24.9], [8.596, 3.468, 19.612], [3.134, 3.029, 22.94], [3.274, 8.722, 20.181], [6.329, 1.337, 20.842], [8.383, 5.883, 24.952], [1.042, 3.095, 16.541], [10.159, 2.197, 19.324], [1.315, 4.574, 21.392], [2.261, 0.276, 19.024], [10.134, 8.286, 22.939], [6.635, 8.284, 22.935], [6.909, 6.216, 20.804], [10.136, 7.033, 24.524], [4.885, 5.882, 24.941], [5.196, 7.302, 20.976], [10.136, 3.037, 22.938], [8.198, 3.54, 17.602], [3.136, 7.028, 24.515], [3.135, 8.281, 22.931], [10.137, 1.78, 24.52], [6.637, 0.312, 23.128], [6.636, 1.778, 24.523], [3.044, 0.398, 20.874], [8.32, 1.855, 21.008], [8.386, 0.63, 24.946], [1.385, 9.695, 23.417], [3.136, 1.778, 24.524], [10.349, 5.974, 20.768], [4.347, 1.985, 20.685], [8.385, 8.325, 24.891], [3.334, 6.578, 21.13], [4.884, 8.323, 24.889], [8.387, 3.072, 24.893], [4.885, 4.44, 23.421], [6.636, 5.559, 23.13], [8.386, 4.447, 23.423], [4.624, 7.352, 18.316], [10.249, 10.118, 19.3], [8.467, 4.693, 21.3], [1.387, 8.323, 24.89], [4.886, 9.694, 23.417], [5.062, 10.139, 21.25], [4.86, 6.323, 16.745], [1.387, 5.882, 24.947], [8.67, 7.172, 20.985], [6.63, 3.033, 22.942], [6.543, 2.85, 19.518], [4.456, 4.444, 17.672], [8.824, 5.659, 17.007], [6.206, 3.739, 17.757], [4.419, 10.075, 17.354], [0.5, 6.295, 16.48], [6.586, 5.286, 16.564], [8.86, 4.855, 15.099], [1.417, 2.5, 14.782], [1.637, 7.418, 15.38], [4.472, 6.455, 12.057], [8.899, 0.017, 14.033], [8.766, 8.703, 17.537], [8.793, 8.686, 19.567], [10.278, 7.508, 19.202], [6.902, 10.208, 16.383], [9.231, 1.546, 11.771], [0.544, 1.258, 13.801], [0.148, 8.693, 15.339], [2.248, 2.983, 18.772], [9.18, 9.689, 15.913], [2.218, 0.757, 16.341], [6.297, 9.091, 14.683], [1.918, 4.896, 17.676], [0.576, 3.954, 13.999], [1.634, 1.844, 21.153], [2.917, 8.905, 15.28]]}, "structure_after_r2SCAN": {"cell_angstrom": [10.5, 10.5, 30.0], "elements": "O O Si O Si Si Si O O O O Si O O O O O O O Si O Si O Si O Si Si O O Si O Si O O O O O Si O O Si O Si Si O O Si O O O O Si Si O O O Si O Si O O O O O O O O Si O Si Si O Hf O O Hf O Hf O O Hf O Hf O O O O O Hf Hf O O Hf O O O O Hf O O Hf O O O O O O O Hf Hf O O O O Hf O Hf O Hf Hf O O Hf Hf Hf O O Hf O O Hf O Hf O O O O Hf O Hf O O O O O Y Nb O O O O Nb Nb O O O Nb O O O O O O Nb O Nb Y O O O", "tags": "01110001101101101001010101101101101111000100010111111011000110001001110122111111122221211221121121211211112212212122222112221121222221112211212111111111111111111111111111", "positions_angstrom": [[1.367, 3.552, 9.079], [1.232, 5.118, 11.369], [7.038, 4.638, 9.544], [3.093, 2.518, 14.0], [2.68, 0.043, 7.284], [1.785, 3.06, 7.582], [7.221, 2.867, 5.968], [5.279, 8.741, 13.073], [8.84, 8.827, 10.876], [1.906, 1.447, 7.516], [6.433, 8.01, 10.913], [5.024, 7.944, 11.728], [5.672, 4.278, 8.671], [7.846, 8.416, 14.864], [9.913, 6.132, 13.014], [3.459, 10.0, 8.63], [9.914, 0.808, 16.662], [0.466, 3.497, 6.657], [2.461, 7.602, 8.609], [3.6, 2.591, 12.438], [6.526, 1.433, 5.566], [9.85, 0.592, 12.856], [8.234, 2.994, 7.32], [7.345, 9.311, 10.588], [9.153, 5.465, 6.59], [9.594, 4.722, 13.744], [5.991, 1.028, 12.473], [6.089, 9.77, 6.8], [6.779, 10.501, 11.498], [2.797, 9.984, 16.552], [8.081, 5.749, 8.908], [10.442, 8.964, 10.859], [2.365, 2.772, 11.404], [5.876, 3.805, 6.18], [2.959, 6.341, 15.986], [0.668, 7.587, 11.222], [6.235, 5.202, 10.836], [2.09, 4.083, 10.465], [10.291, 7.312, 7.903], [7.688, 7.738, 7.378], [4.943, 3.433, 7.491], [6.898, 8.158, 19.387], [8.811, 6.591, 7.711], [9.366, 3.856, 6.437], [3.839, 0.305, 6.136], [3.852, 8.526, 10.762], [5.399, 0.698, 6.532], [3.542, 4.813, 10.229], [7.943, 3.411, 10.143], [8.763, 3.945, 12.629], [1.734, 6.899, 13.543], [0.81, 6.404, 12.272], [8.18, 2.838, 11.652], [5.242, 8.067, 8.59], [4.508, 3.922, 12.45], [6.097, 0.346, 18.923], [3.756, 8.474, 9.162], [8.5, 3.417, 5.048], [6.584, 8.789, 7.968], [4.449, 1.295, 12.011], [0.248, 10.037, 12.015], [1.533, 9.385, 6.987], [3.312, 3.668, 7.281], [7.314, 9.8, 9.016], [5.953, 0.584, 14.008], [0.505, 9.265, 9.38], [5.182, 1.82, 7.723], [5.753, 0.624, 17.299], [6.766, 2.418, 12.279], [4.715, 5.081, 11.356], [1.046, 8.33, 8.166], [1.928, 8.906, 17.46], [8.25, 9.921, 23.373], [4.752, 0.856, 24.9], [6.912, 5.411, 19.104], [1.26, 8.976, 19.399], [1.271, 7.445, 20.94], [2.785, 3.728, 20.555], [8.412, 10.037, 21.093], [5.223, 8.18, 15.682], [10.065, 1.123, 20.91], [9.997, 5.789, 23.091], [1.245, 4.67, 23.377], [3.0, 0.533, 23.088], [2.998, 5.78, 23.082], [9.902, 5.125, 19.023], [10.0, 0.538, 23.08], [2.692, 5.689, 19.505], [0.914, 1.738, 17.932], [6.499, 7.256, 24.473], [1.247, 0.855, 24.901], [4.436, 4.961, 21.288], [5.066, 8.973, 19.463], [1.245, 3.297, 24.851], [5.618, 2.198, 16.995], [1.122, 10.094, 21.293], [4.744, 3.298, 24.855], [8.457, 3.657, 19.585], [2.997, 3.254, 22.895], [3.147, 8.912, 20.129], [6.193, 1.53, 20.781], [8.246, 6.108, 24.907], [0.994, 3.256, 16.496], [10.036, 2.385, 19.287], [1.202, 4.801, 21.346], [2.143, 0.474, 18.972], [9.998, 8.511, 22.894], [6.498, 8.51, 22.89], [6.772, 6.41, 20.758], [9.999, 7.259, 24.479], [4.748, 6.107, 24.896], [5.066, 7.498, 20.934], [10.0, 3.262, 22.893], [8.084, 3.714, 17.573], [2.999, 7.253, 24.47], [2.998, 8.506, 22.886], [10.0, 2.005, 24.475], [6.5, 0.537, 23.083], [6.499, 2.003, 24.478], [2.914, 0.598, 20.826], [8.183, 2.052, 20.968], [8.25, 0.855, 24.901], [1.248, 9.92, 23.372], [2.999, 2.003, 24.479], [10.226, 6.17, 20.71], [4.217, 2.191, 20.664], [8.248, 8.55, 24.846], [3.192, 6.788, 21.082], [4.748, 8.548, 24.844], [8.25, 3.297, 24.848], [4.748, 4.665, 23.376], [6.499, 5.784, 23.085], [8.249, 4.672, 23.378], [4.531, 7.561, 18.249], [10.127, 10.301, 19.273], [8.326, 4.897, 21.262], [1.251, 8.549, 24.845], [4.75, 9.919, 23.372], [4.93, 10.342, 21.207], [4.819, 6.546, 16.68], [1.251, 6.108, 24.902], [8.55, 7.369, 20.939], [6.494, 3.258, 22.897], [6.406, 3.02, 19.454], [4.368, 4.652, 17.574], [8.792, 5.816, 16.975], [6.12, 3.927, 17.69], [4.301, 10.301, 17.227], [0.48, 6.465, 16.461], [6.536, 5.493, 16.519], [8.904, 4.9, 15.137], [1.406, 2.483, 14.792], [1.564, 7.57, 15.314], [4.501, 6.475, 12.124], [8.818, 0.122, 13.996], [8.657, 8.898, 17.53], [8.671, 8.861, 19.531], [10.163, 7.69, 19.149], [6.824, 10.401, 16.336], [9.22, 1.583, 11.731], [0.533, 1.268, 13.766], [0.065, 8.848, 15.324], [2.162, 3.173, 18.741], [9.106, 9.851, 15.888], [2.093, 0.939, 16.263], [6.259, 9.25, 14.638], [1.937, 5.058, 17.575], [0.558, 3.931, 13.961], [1.507, 2.048, 21.105], [2.795, 9.097, 15.187]]}, "run_times": ["melt and quench of 2 cells with the learned potential PET-MAD, 64 runs (170 atoms): 3,307 to 7,091 s each on 4 vCPUs (AMD EPYC, Intel Xeon).", "r²SCAN relaxation, 127 runs (170 atoms): 112 to 1,051 s each on 16 vCPUs (AMD EPYC, Intel Xeon).", "HSE06 single point, 4 runs (170 atoms): 429 to 949 s each on 16 vCPUs (AMD EPYC, Intel Xeon)."]}